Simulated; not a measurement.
{"formula": "VFePd6", "space_group": "P4/mmm", "property": "Bader charges", "method": {"name": "r²SCAN, with Bader's analysis of the density", "program": "our DFT code", "known_error": "In our tests on over 100 crystals, our DFT code's and VASP's mean charges of an element differed by 0.01 e in the median, and by about 0.3 e at most, in perchlorates, where our DFT code's match a calculation with all the electrons."}, "notes": ["Sites are numbered by element in the order of the structure's list, and are given only where an element's atoms differ by 0.05 e or more.", "A Bader charge is not an oxidation state: in a salt it's usually smaller, and in an alloy it also counts how the atoms share the space.", "Our own script averages the atoms' charges, and gives any maximum of the density on a bond between two like atoms of a non-metal or metalloid to those atoms.", "Electrons between the atoms, as in an electride, count as an atom's unless the density has a maximum there.", "The remaining notes are on the crystal's structure and ground state.", "r²SCAN puts the magnetic metals Cr, Fe and Co too low in energy beside many of their compounds, so one that has been made can seem unstable, most of all where that element is among its competing phases.", "r²SCAN can give a metal moments that are too large, or that the real one lacks, and can choose the wrong order."], "structure": {"cell": {"a": 3.857, "c": 7.767}, "sites": [["V", "1a", 0, 0, 0], ["Fe", "1b", 0, 0, 0.5], ["Pd", "1c", 0.5, 0.5, 0], ["Pd", "1d", 0.5, 0.5, 0.5], ["Pd", "4i", 0, 0.5, 0.2495]], "relaxed_in": "r²SCAN", "starting_structure": "a calculated one from the Alexandria database"}, "values": {"mean_charges_e": {"V": 1.29, "Fe": 0.83, "Pd": -0.35}, "charges_of_unlike_sites_e": {"Pd1": -0.41, "Pd2": -0.3, "Pd3": -0.36}, "mean_basin_volumes_Å3": {"V": 10.0, "Fe": 10.9, "Pd": 15.8}}, "ground_state": {"method": "r²SCAN", "program": "our DFT code", "energy_above_hull_meV_per_atom": 1, "magnetic_order": "ferromagnetic"}, "run_times": {"this_property": ["Our DFT code, r²SCAN single point with Bader charges (8 atoms, 810 k-points, spin-polarised): 94 s on 4 vCPUs (AMD EPYC)."]}}